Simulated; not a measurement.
{"formula": "C30H16Cl2CuN4O4", "space_group": "P-1", "property": "band gap", "method": {"name": "HSE06, without phonons or spin–orbit coupling", "program": "dft", "known_error": "In our tests on nine magnetic oxides of copper, HSE06's gap was always wider than the measured one, by 1.4 eV on average."}, "notes": ["The least direct gap is taken within one spin.", "Coordinates of k are in the reciprocal axes of the conventional cell.", "The remaining notes are on the crystal's structure and ground state.", "r²SCAN binds monovalent Cu in halides too weakly against divalent Cu and the metal, by 0.3 to 0.5 eV for each Cu atom in our tests against measurement. So it makes the real CuCl, CuBr and CuI unstable, and halides with less Cu too stable.", "r²SCAN+rVV10 can choose the wrong magnetic order, or give one to a crystal that really has none."], "caution": "The crystal's structure or ground state is in some doubt; see the notes after the results.", "values": {"band_gap_eV": 2.37, "gap_type": "between opposite spins", "valence_top_at": "zone-boundary point k = (0.5, 0, −0.5)", "conduction_bottom_at": "zone-boundary point k = (0.5, 0, −0.5)", "least_direct_gap_eV": 2.38, "least_direct_gap_at": "zone-boundary point k = (0.5, 0, −0.5)", "sizes_of_the_largest_moments_within_atomic_spheres_μB": {"Cu": 0.68}}, "structure": {"cell": {"a": 7.595, "b": 8.693, "c": 9.386, "alpha": 89.76, "beta": 105.27, "gamma": 97.3}, "sites": [["N", "2i", 0.1123, 0.0574, 0.8277], ["N", "2i", 0.2933, 0.2577, 0.7384], ["H", "2i", 0.0462, 0.4004, 0.4335], ["H", "2i", 0.0601, 0.2259, 0.231], ["H", "2i", 0.1548, 0.6851, 0.4006], ["H", "2i", 0.2523, 0.6509, 0.0267], ["H", "2i", 0.3236, 0.9493, 0.4307], ["H", "2i", 0.4235, 0.2385, 0.2802], ["H", "2i", 0.4511, 0.8416, 0.9194], ["H", "2i", 0.5146, 0.4886, 0.6227], ["Cu", "1a", 0, 0, 0], ["C", "2i", 0.0243, 0.8107, 0.6955], ["C", "2i", 0.0341, 0.7137, 0.582], ["C", "2i", 0.1244, 0.959, 0.7154], ["C", "2i", 0.1447, 0.7617, 0.4883], ["C", "2i", 0.1756, 0.3271, 0.9313], ["C", "2i", 0.1913, 0.1981, 0.8311], ["C", "2i", 0.232, 0.0096, 0.6177], ["C", "2i", 0.2421, 0.9093, 0.5056], ["C", "2i", 0.2742, 0.4639, 0.8848], ["C", "2i", 0.3098, 0.6158, 0.9398], ["C", "2i", 0.3251, 0.1688, 0.626], ["C", "2i", 0.3475, 0.4192, 0.7708], ["C", "2i", 0.4205, 0.722, 0.8791], ["C", "2i", 0.4572, 0.5233, 0.7093], ["C", "2i", 0.4918, 0.6762, 0.7659], ["O", "2i", 0.0933, 0.3092, 0.0265], ["O", "2i", 0.4148, 0.2249, 0.5442], ["Cl", "2i", 0.2762, 0.9463, 0.1366]], "relaxed_in": "r²SCAN+rVV10", "starting_structure": "a measured one from the Crystallography Open Database"}, "ground_state": {"method": "r²SCAN+rVV10", "program": "dft", "energy_above_hull_meV_per_atom": 259, "band_gap_eV": 1.44, "magnetic_order": "ferromagnetic", "kind_of_order_is_decided_in_this_method": false}, "notes_on_the_results": {"notes": ["The valence top is in the minority spin, and the conduction bottom in the other.", "The remaining notes are on the crystal's structure and ground state.", "Its volume ends 5% smaller than in the measured structure from which it began. The calculation leaves out thermal and zero-point expansion.", "The magnetic order is undecided, since the lowest states are too close to rank with confidence. The spins lie 7.6 Å or more apart and hardly couple, so they would be paramagnetic at all but the lowest temperatures."]}, "run_times": {"this_property": ["HSE06 single point with band energies (57 atoms, 18 k-points, bands at 7 k-points, spin-polarised): 1.7 min on 32 vCPUs (Intel Xeon)."]}}